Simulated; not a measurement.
{"formula": "Mg2Pt4CuSi3", "space_group": "P-4m2", "property": "optical response and colour of a metal", "method": {"name": "r²SCAN", "program": "dft", "known_error": "In our tests on 21 metals, its reflectance near 633 nm missed the measured one by 4 percentage points in the median, but by 19 to 28 in copper, TiN and AuAl₂, and in an earlier test by 38 in VN."}, "notes": ["The spectrum is that of independent particles, without local fields or spin–orbit coupling. The free electrons' damping isn't calculated, but taken as 0.1 eV. The transitions between bands are smeared by 0.1 eV, and their lifetimes, which would smooth peaks and dips, are left out.", "A reflectance is a flat surface's at normal incidence, and the colour is that of its mirror reflection in daylight. They and ε are means over polarisations. The film is free-standing and has that mean ε, and the sunlight is AM1.5G. The sphere is far smaller than the wavelength, and a value for a range is a mean over photon energy.", "The lowest plasmon is taken as the first energy at which ε₁ rises through zero with an ε₂ under 2, or under 5 if that zero is sharp. The strongest peak of energy loss can lie far higher. Over 8 eV ε₁ often grazes zero, so the plasmon can be many eV wide, and another zero could have counted. Its energy hasn't been tested against measurement."], "values": {"unscreened_plasma_energy_of_free_electrons_eV": 4.3, "least_unscreened_plasma_energy_over_polarisations_eV": 3.42, "polarisation_of_plasmon_and_onset": "across c", "lowest_plasmon_eV": 18.81, "interband_onset_eV": null, "reflectance_percent": {"450 nm": 51, "550 nm": 62, "633 nm": 65, "650 nm": 66}, "permittivity_at_633_nm": {"ε1": -11, "ε2": 18}, "interband_ε2": {"0.5 eV": 80, "0.75 eV": 66, "1 eV": 51, "1.25 eV": 30, "1.5 eV": 30, "2 eV": 17, "3 eV": 8.7, "5 eV": 7.0}, "plasmonic_quality_−ε1/ε2_at_633_nm": 0.61, "colour_CIELAB": {"L*": 83, "a*": -2, "b*": 10, "C*": 10}, "sunlight_absorbed_by_an_opaque_piece_percent": 35, "daylight_through_a_10_nm_film_percent": 28, "width_of_hyperbolic_range_eV": 0.0, "absorption_of_a_small_sphere_in_water_um2_per_um3": {"400 to 700 nm": 21, "700 to 1350 nm": 4.4}, "mean_interband_ε2_from_800_to_2500_nm": 49}, "structure": {"cell": {"a": 3.873, "c": 10.807}, "sites": [["Mg", "2g", 0, 0.5, 0.282], ["Pt", "1a", 0, 0, 0], ["Pt", "1b", 0.5, 0.5, 0], ["Pt", "2g", 0, 0.5, 0.6514], ["Cu", "1c", 0.5, 0.5, 0.5], ["Si", "1d", 0, 0, 0.5], ["Si", "2g", 0, 0.5, 0.8632]], "relaxed_in": "r²SCAN", "starting_structure": "a calculated one from the Alexandria database"}, "ground_state": {"method": "r²SCAN", "program": "dft", "energy_above_hull_meV_per_atom": 96, "magnetic_order": "none"}, "notes_on_the_results": {"notes": ["The free electrons' plasma energy is 4.30 eV (4.7 across c and 3.4 along c). The plasmon is given for light polarised across c, where the crystal conducts best. That polarisation's ε₁ first rises through zero at 3.01 eV, but with an ε₂ of 7.6 that is too damped to count as a plasmon. The lowest zero that is sharp, or has little loss, is the plasmon at 18.81 eV.", "For light polarised across c, the ε₂ of the transitions between bands is already over 1 at 0.3 eV, the lowest energy that is looked at, so no onset is given. A clear window, in which it stays under 1 just above the plasmon, is looked for only where the plasmon lies under 5 eV.", "At 633 nm, by axis, ε is −6.4 + 17i across c and −20 + 18i along c. Depending on the polarisation, it reflects 60% across c and 76% along c, a contrast of 16 points.", "Between 0.5 and 5 eV, a small sphere of it in water absorbs with its most prominent peak at 3.92 eV, where its cross-section for each volume is 52 μm² per μm³ and ε is −1.8 + 5.5i for the polarisation that absorbs most. By 5 eV that cross-section has risen further, to 63. The sphere's plasmon needs ε₁ near −3.5 and a small ε₂.", "From 4.25 eV to 5.15 eV, ε₁ is negative for one polarisation and positive for another, and that is the widest of several such stretches. But to count as hyperbolic it has to be larger in size than ε₂ in both, and no such range is 0.05 eV wide. Within that stretch it comes nearest at 4.80 eV, where ε is 0.54 + 7.4i across c and −1.2 + 6.2i along c."]}, "run_times": {"this_property": ["r²SCAN single point with independent-particle optics (10 atoms, 384 k-points, 192-point k-mesh for the optics, 133 bands, k·p interpolation between the k-points): 57 s on 4 vCPUs (AMD EPYC)."]}}